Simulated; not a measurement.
{"material": "amorphous SiO₂/largely crystalline HfO₂ with an oxide layer of 75% V and 25% Sn", "family": "dipole layers between amorphous silica and largely crystalline hafnia", "design": {"dopant": "Sn", "codopant": "V", "share": 75}, "added_cations_1e14_per_cm2": {"Sn": 1.81, "V": 5.44}, "method": "Learned potentials made this structure. NEP89 quenched the two films, and PET-MAD relaxed them, and then, with every mass set to 25 u, melted the middle of the stack at 5000 K, held it at 3200 K for 4.5 ps, cooled it to 1400 K in 9 ps and then to 100 K, and relaxed it. r²SCAN at 500 eV (PAW, Γ point, dipole correction) then relaxed it for up to 12 steps, towards 0.12 eV/Å. Atoms tagged 0 stayed where the potentials put them, and those tagged 2 moved as one body. The undoped stacks' and crystalline oxides' values were calculated beforehand in the DFT code, with the same PAW files. A threshold shift is the vacuum step of a blank, which is the same stack with a layer of HfO₂, less this stack's.", "check_against_measurements": "This method missed its check: for six elements, differences between mean shifts were 0.32 V off, where 0.25 was allowed and predicting no change gives 0.44. That supports a large change's direction, and not its size. The other quantities are unchecked. No measured shift was compared for Sn. No measured shift was compared for V.", "limits": "There is no silicon channel, gate metal or fixed charge, and the layer was put at the interface by hand. The potentials have no explicit long-range electrostatics. PET-MAD's energies favour large dipoles more than r²SCAN's do, so it probably exaggerates differences between layers. The slab's free faces can set its gap. The melt's height is fixed by an assumed volume for each oxide, which the added thickness mostly repeats.", "note": "This is one small glass. Its step scatters from glass to glass by 0.6 to 1.2 V, depending on the layer, so only the mean of many is a prediction. A state's shares are as the DFT code divides it among the atoms, and another division would give other shares.", "zero_of_the_shifts": "The blank only adds HfO₂ to HfO₂, which should shift nothing, yet its vacuum step lies 0.26 ± 0.05 V from that of the stack with no layer, for an unknown cause. So the zero of these shifts is unsure by about that much, and those from the blank were mostly more negative than the measured ones. This layer's mean shift is negative from the blank and positive from the stack with no layer, so the calculation doesn't show which way it moves a threshold.", "threshold_shift_of_all_cells_V": {"mean": -0.144, "standard_error": 0.078, "cells": 119, "mean_from_the_stack_with_no_layer": 0.134}, "r2SCAN": {"vacuum_step_hafnia_less_silica_eV": -0.241, "slab_gap_eV": 1.131, "highest_filled_state_shares": {"O": 0.95, "Si": 0.0, "Hf": 0.05, "V": 0.0, "Sn": 0.0}, "lowest_empty_state_shares": {"O": 0.24, "Si": 0.01, "Hf": 0.0, "V": 0.75, "Sn": 0.0}, "threshold_shift_V": -1.376, "largest_force_left_eV_per_angstrom": 0.095, "dopants": {"Sn": {"effective_coordination_number": 4.2, "oxygen_bond_angstrom": 1.966, "share_of_its_oxygens_on_Si": 0.22, "share_of_its_oxygens_on_Hf": 0.56}, "V": {"effective_coordination_number": 3.65, "oxygen_bond_angstrom": 1.704, "share_of_its_oxygens_on_Si": 0.24, "share_of_its_oxygens_on_Hf": 0.52}}, "Si_O_Si_bridges": 44, "oxygens_on_one_Si": 8, "O_O_bonds": 0}, "structure_from_the_learned_potentials": {"cell_angstrom": [10.5, 10.5, 30.0], "elements": "O O O O Si O Si O O O O O Si O O Si Si Si O Si Si O O O Si O Si O O Si O O O Si O O O O O Si Si O O Si O O O O O Si Si O O O O O O Si Si O Si O O O Si Si O O Si O O Si O O Hf Hf O O O O O O O O O Hf Hf O Hf O Hf Hf Hf Hf O O Hf O Hf O O O O O O O O Hf Hf O Hf Hf Hf O O O Hf O O O O O O Hf O Hf O O O O O O Hf Hf O O O Hf O O O O Hf Hf O O O O O O O V O O O V O O O Sn V O V V O O O V O O Sn", "tags": "101100001101111010111001000011101101111100010001011101000000111001010010112112121122211212111222212212111212222211222221211211111212212111122212111111111111111111111111111", "positions_angstrom": [[3.813, 7.918, 10.735], [8.443, 6.073, 7.907], [6.228, 4.323, 12.1], [5.302, 9.796, 11.951], [9.724, 2.888, 8.388], [2.887, 0.908, 8.093], [4.263, 3.494, 7.061], [10.034, 6.24, 5.897], [0.701, 9.313, 10.233], [10.499, 9.468, 12.966], [4.219, 4.968, 6.394], [10.015, 6.626, 10.24], [3.47, 1.803, 9.315], [4.632, 5.477, 10.366], [7.311, 4.801, 15.734], [7.697, 0.242, 5.918], [9.052, 10.102, 13.222], [8.454, 5.959, 6.274], [6.787, 1.579, 11.108], [2.288, 1.42, 12.001], [5.144, 5.49, 11.88], [3.634, 6.554, 8.256], [2.22, 6.694, 6.091], [8.934, 0.632, 11.985], [1.938, 1.7, 7.006], [7.77, 4.581, 5.684], [6.352, 8.117, 6.178], [4.83, 7.526, 6.033], [7.857, 5.179, 10.274], [5.847, 0.286, 10.777], [8.654, 3.266, 11.956], [3.028, 2.708, 6.305], [8.907, 8.795, 9.042], [9.09, 5.639, 9.321], [8.655, 2.882, 7.201], [9.109, 1.994, 9.659], [5.77, 7.015, 12.146], [3.916, 5.094, 12.879], [2.369, 2.011, 10.49], [8.389, 1.853, 11.113], [7.491, 9.409, 8.561], [9.236, 10.458, 5.474], [0.541, 7.594, 7.992], [1.089, 9.176, 11.817], [6.641, 9.567, 5.446], [3.904, 3.24, 8.653], [10.012, 4.357, 9.023], [6.712, 9.79, 9.882], [6.643, 8.289, 7.76], [3.533, 6.55, 9.848], [7.78, 4.643, 11.793], [3.951, 8.172, 13.559], [7.672, 0.173, 7.552], [7.947, 8.86, 13.081], [0.144, 10.117, 7.759], [0.609, 8.67, 5.591], [5.844, 3.1, 6.89], [0.024, 8.908, 8.84], [0.727, 7.261, 6.392], [7.322, 1.73, 5.366], [0.853, 6.313, 11.143], [0.494, 5.072, 12.081], [2.066, 5.965, 10.156], [1.306, 0.767, 5.834], [0.179, 10.134, 6.129], [4.641, 8.311, 12.13], [0.671, 2.4, 7.807], [8.162, 5.814, 12.829], [3.73, 6.478, 6.658], [7.495, 7.1, 5.632], [4.638, 0.926, 9.958], [7.357, 3.101, 6.272], [7.42, 2.242, 20.096], [4.701, 4.036, 18.814], [7.453, 7.191, 24.206], [0.882, 3.674, 20.517], [10.392, 6.798, 18.973], [8.601, 1.942, 24.634], [8.229, 10.356, 19.777], [8.927, 3.693, 22.821], [5.094, 1.993, 20.983], [10.346, 8.662, 20.828], [3.351, 5.438, 24.631], [0.954, 3.689, 22.628], [0.914, 8.941, 24.586], [4.103, 9.026, 18.947], [9.17, 1.676, 19.3], [8.602, 8.94, 24.634], [6.073, 3.762, 20.357], [6.202, 3.694, 22.621], [4.083, 7.482, 15.51], [5.686, 4.191, 16.989], [1.075, 7.047, 20.592], [7.454, 3.691, 24.207], [3.357, 8.945, 24.63], [6.161, 8.943, 24.575], [4.793, 8.944, 23.101], [5.167, 2.2, 17.047], [10.045, 8.942, 23.112], [3.356, 1.942, 24.63], [7.165, 4.458, 18.38], [3.673, 3.691, 22.813], [9.704, 4.06, 14.702], [2.063, 5.318, 17.831], [8.444, 1.5, 17.285], [3.677, 7.192, 22.821], [10.19, 2.065, 21.019], [4.792, 1.943, 23.1], [7.456, 0.19, 24.207], [0.912, 1.943, 24.589], [10.044, 1.942, 23.113], [2.206, 3.69, 24.211], [6.336, 0.435, 20.447], [0.248, 0.33, 18.879], [8.926, 7.195, 22.816], [6.156, 5.442, 24.578], [2.206, 7.191, 24.212], [6.203, 7.19, 22.619], [0.955, 7.194, 22.627], [4.952, 5.512, 20.949], [3.676, 0.194, 22.814], [2.544, 7.606, 19.302], [3.536, 2.138, 12.806], [2.211, 0.191, 24.212], [8.357, 9.338, 17.157], [6.344, 7.071, 20.52], [2.723, 10.11, 20.175], [2.249, 5.254, 20.56], [4.267, 8.882, 16.88], [0.909, 5.446, 24.579], [4.635, 5.836, 16.636], [8.599, 5.444, 24.63], [4.79, 5.441, 23.103], [3.567, 5.686, 19.061], [6.16, 1.944, 24.574], [5.357, 8.969, 20.849], [10.193, 5.414, 20.993], [8.814, 5.414, 19.238], [7.975, 7.43, 19.36], [8.929, 0.191, 22.821], [0.955, 0.19, 22.632], [6.204, 0.191, 22.621], [9.513, 8.859, 18.941], [10.04, 5.445, 23.106], [7.478, 5.289, 20.749], [0.877, 1.919, 12.649], [3.855, 0.776, 15.315], [6.33, 0.099, 15.988], [4.896, 3.587, 14.926], [0.345, 8.65, 17.395], [2.987, 0.406, 17.787], [8.853, 5.338, 15.519], [8.839, 7.02, 14.89], [2.186, 7.089, 15.58], [1.322, 7.59, 12.016], [8.004, 0.192, 16.293], [9.921, 3.655, 19.044], [2.165, 3.816, 14.521], [5.055, 7.185, 18.981], [0.523, 3.673, 13.369], [7.556, 7.29, 13.718], [9.612, 5.606, 16.986], [1.989, 0.695, 19.134], [3.704, 3.592, 13.826], [6.249, 7.309, 14.69], [5.433, 0.03, 18.75], [8.846, 0.265, 14.664], [4.664, 0.627, 16.664], [2.131, 2.326, 19.648], [2.274, 10.289, 12.028], [1.056, 6.868, 17.182]]}, "structure_after_r2SCAN": {"cell_angstrom": [10.5, 10.5, 30.0], "elements": "O O O O Si O Si O O O O O Si O O Si Si Si O Si Si O O O Si O Si O O Si O O O Si O O O O O Si Si O O Si O O O O O Si Si O O O O O O Si Si O Si O O O Si Si O O Si O O Si O O Hf Hf O O O O O O O O O Hf Hf O Hf O Hf Hf Hf Hf O O Hf O Hf O O O O O O O O Hf Hf O Hf Hf Hf O O O Hf O O O O O O Hf O Hf O O O O O O Hf Hf O O O Hf O O O O Hf Hf O O O O O O O V O O O V O O O Sn V O V V O O O V O O Sn", "tags": "101100001101111010111001000011101101111100010001011101000000111001010010112112121122211212111222212212111212222211222221211211111212212111122212111111111111111111111111111", "positions_angstrom": [[3.851, 7.922, 10.694], [8.443, 6.073, 7.907], [6.252, 4.328, 12.088], [5.323, 9.804, 11.936], [9.724, 2.888, 8.388], [2.887, 0.908, 8.093], [4.263, 3.494, 7.061], [10.034, 6.24, 5.897], [0.714, 9.304, 10.226], [10.56, 9.491, 12.977], [4.219, 4.968, 6.394], [10.043, 6.619, 10.243], [3.462, 1.808, 9.316], [4.681, 5.481, 10.327], [7.205, 4.805, 15.557], [7.697, 0.242, 5.918], [9.099, 10.113, 13.178], [8.454, 5.959, 6.274], [6.808, 1.576, 11.115], [2.282, 1.433, 11.977], [5.178, 5.498, 11.848], [3.634, 6.554, 8.256], [2.22, 6.694, 6.091], [8.998, 0.614, 11.913], [1.938, 1.7, 7.006], [7.77, 4.581, 5.684], [6.352, 8.117, 6.178], [4.83, 7.526, 6.033], [7.875, 5.195, 10.285], [5.853, 0.305, 10.773], [8.67, 3.261, 11.944], [3.028, 2.708, 6.305], [8.906, 8.794, 9.042], [9.101, 5.644, 9.326], [8.655, 2.882, 7.201], [9.107, 1.996, 9.639], [5.805, 7.018, 12.114], [3.926, 5.106, 12.811], [2.336, 2.015, 10.46], [8.409, 1.854, 11.102], [7.491, 9.409, 8.561], [9.236, 10.458, 5.474], [0.541, 7.594, 7.992], [1.123, 9.177, 11.811], [6.641, 9.567, 5.446], [3.904, 3.24, 8.653], [10.012, 4.357, 9.023], [6.698, 9.806, 9.862], [6.643, 8.289, 7.76], [3.556, 6.538, 9.844], [7.808, 4.646, 11.803], [3.955, 8.184, 13.487], [7.672, 0.173, 7.552], [8.02, 8.864, 12.98], [0.144, 10.117, 7.759], [0.609, 8.67, 5.591], [5.844, 3.1, 6.89], [0.024, 8.908, 8.84], [0.727, 7.261, 6.392], [7.322, 1.73, 5.366], [0.876, 6.296, 11.155], [0.525, 5.054, 12.095], [2.097, 5.948, 10.174], [1.306, 0.767, 5.834], [0.179, 10.134, 6.129], [4.681, 8.311, 12.085], [0.671, 2.4, 7.807], [8.204, 5.794, 12.858], [3.73, 6.478, 6.658], [7.495, 7.1, 5.632], [4.642, 0.957, 9.966], [7.357, 3.101, 6.272], [7.321, 2.373, 19.995], [4.561, 4.156, 18.68], [7.336, 7.333, 24.066], [0.774, 3.801, 20.392], [10.261, 6.928, 18.796], [8.484, 2.084, 24.494], [8.116, 10.494, 19.641], [8.81, 3.835, 22.681], [4.977, 2.13, 20.837], [10.194, 8.78, 20.656], [3.233, 5.58, 24.491], [0.836, 3.831, 22.488], [0.797, 9.083, 24.446], [4.007, 9.208, 18.855], [9.055, 1.824, 19.175], [8.485, 9.082, 24.494], [5.948, 3.882, 20.237], [6.084, 3.836, 22.481], [4.137, 7.627, 15.457], [5.597, 4.242, 16.886], [0.922, 7.19, 20.441], [7.336, 3.834, 24.067], [3.239, 9.087, 24.49], [6.043, 9.085, 24.435], [4.675, 9.086, 22.961], [4.994, 2.278, 16.981], [9.927, 9.084, 22.972], [3.238, 2.084, 24.49], [7.04, 4.521, 18.273], [3.555, 3.834, 22.673], [9.719, 4.011, 14.743], [1.958, 5.482, 17.609], [8.346, 1.625, 17.153], [3.56, 7.334, 22.681], [10.089, 2.194, 20.88], [4.675, 2.086, 22.96], [7.339, 0.332, 24.067], [0.794, 2.085, 24.449], [9.927, 2.085, 22.973], [2.089, 3.832, 24.071], [6.24, 0.58, 20.337], [0.146, 0.473, 18.756], [8.808, 7.337, 22.676], [6.039, 5.584, 24.438], [2.089, 7.334, 24.072], [6.086, 7.332, 22.479], [0.838, 7.336, 22.487], [4.82, 5.64, 20.804], [3.559, 0.336, 22.674], [2.323, 7.778, 18.967], [3.558, 2.162, 12.723], [2.093, 0.333, 24.072], [8.077, 9.466, 17.052], [6.195, 7.184, 20.394], [2.577, 10.206, 20.091], [2.119, 5.419, 20.36], [4.349, 9.087, 16.763], [0.791, 5.588, 24.439], [4.608, 5.923, 16.492], [8.481, 5.586, 24.49], [4.672, 5.583, 22.963], [3.448, 5.794, 18.876], [6.043, 2.086, 24.434], [5.22, 9.106, 20.712], [10.085, 5.571, 20.845], [8.69, 5.529, 19.118], [7.824, 7.542, 19.224], [8.812, 0.334, 22.681], [0.837, 0.333, 22.492], [6.086, 0.333, 22.481], [9.304, 8.972, 18.792], [9.923, 5.587, 22.966], [7.343, 5.425, 20.618], [0.889, 1.938, 12.648], [3.67, 0.88, 15.217], [6.224, 0.355, 15.76], [4.939, 3.571, 14.821], [0.074, 8.824, 17.207], [2.868, 0.431, 17.702], [8.768, 5.316, 15.451], [8.857, 7.053, 14.879], [2.229, 7.425, 15.569], [1.348, 7.588, 12.006], [7.878, 0.329, 16.158], [9.821, 3.781, 18.936], [2.215, 3.841, 14.497], [4.875, 7.328, 18.865], [0.535, 3.671, 13.416], [7.617, 7.332, 13.704], [9.292, 5.549, 16.978], [1.856, 0.803, 19.036], [3.73, 3.6, 13.751], [6.288, 7.452, 14.637], [5.341, 0.178, 18.637], [8.83, 0.303, 14.592], [4.538, 0.699, 16.53], [2.02, 2.444, 19.511], [2.3, 10.304, 11.988], [1.119, 7.207, 17.171]]}, "run_times": ["melt and quench of 2 cells with the learned potential PET-MAD, 64 runs (171 atoms): 2,137 to 6,844 s each on 4 vCPUs (AMD EPYC, Intel Xeon).", "r²SCAN relaxation, 128 runs (171 atoms): 112 to 1,856 s each on 16 vCPUs (AMD EPYC, Intel Xeon).", "HSE06 single point, 4 runs (171 atoms): 634 to 1,281 s each on 16 vCPUs (AMD EPYC, Intel Xeon)."]}